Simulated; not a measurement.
{"formula": "Ta2Se3S6", "space_group": "P-1", "property": "spin–orbit splittings at the band edges", "method": {"name": "r²SCAN with spin–orbit coupling", "program": "dft", "known_error": "In our tests on 11 semiconductors with no atom heavier than tellurium, r²SCAN's split-off energies were typically 5% under the measured ones (in Carrier and Wei, arXiv:cond-mat/0403409), while its gaps are usually too narrow, and its spin splittings have had only one test against measurement (Sakano et al., arXiv:1205.3005)."}, "notes": ["The bands, and so the gap, were made self-consistent with spin–orbit coupling, with no atom moved.", "The crystal has an inversion, which with time reversal keeps every level twofold, so no band's spins are split.", "Coordinates of k are in the reciprocal axes of the conventional cell."], "caution": "The crystal's structure or ground state is in some doubt; see the notes after the results.", "structure": {"cell": {"a": 6.125, "b": 6.225, "c": 16.832, "alpha": 82.53, "beta": 87.18, "gamma": 61.82}, "sites": [["Ta", "2i", 0.1948, 0.1158, 0.4989], ["Ta", "2i", 0.3036, 0.3877, 0.9969], ["Se", "2i", 0.0428, 0.4721, 0.7039], ["Se", "2i", 0.3163, 0.0681, 0.7508], ["Se", "2i", 0.3303, 0.9354, 0.2017], ["S", "2i", 0.0001, 0.611, 0.0873], ["S", "2i", 0.122, 0.8983, 0.4101], ["S", "2i", 0.1445, 0.4764, 0.5746], ["S", "2i", 0.3736, 0.6679, 0.9105], ["S", "2i", 0.3576, 0.9709, 0.0688], ["S", "2i", 0.4846, 0.2024, 0.4203]], "relaxed_in": "r²SCAN+rVV10", "starting_structure": "a calculated one from the Alexandria database"}, "values": {"r²SCAN_gap_without_the_coupling_eV": 0.76, "r²SCAN_gap_with_the_coupling_eV": 0.76, "valence_top_at": "near k = (0, 0.04, −0.25)", "conduction_bottom_at": "zone-boundary point k = (0.5, 0, −0.5)", "valence_spin_splitting_meV": 0, "valence_spin_splitting_coefficient_α_eV_Å": 0, "conduction_spin_splitting_meV": 0, "conduction_spin_splitting_coefficient_α_eV_Å": 0}, "ground_state": {"method": "r²SCAN+rVV10", "program": "dft", "energy_above_hull_meV_per_atom": 86, "magnetic_order": "none"}, "notes_on_the_results": {"notes": ["Without the coupling, neither edge is a threefold level that lies clear of the other bands, so no split-off energy is given.", "The remaining notes are on the crystal's structure and ground state.", "At its size, the gap in r²SCAN+rVV10 is typically 20 to 40% too narrow, by our tests, and can be under half the real one."]}, "run_times": {"this_property": ["r²SCAN single point, 2 runs (22 atoms): 8 s (24 k-points) and 17 s (72 k-points) on 16 vCPUs (AMD EPYC).", "r²SCAN single point with band energies, 2 runs (22 atoms, 50 k-points): 22 s (bands at 67 k-points) and 44 s (bands at 178 k-points) on 16 vCPUs (AMD EPYC).", "r²SCAN+SOC single point with band energies (22 atoms, 40 k-points, with a search for the band edges over many further k-points): 48 s on 16 vCPUs (AMD EPYC).", "Together these used 37 vCPU-minutes."]}}